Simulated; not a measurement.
{"formula": "KTlCrO4", "space_group": "Cmcm", "property": "electric field gradients and quadrupole couplings", "method": {"name": "r²SCAN", "program": "dft", "known_error": "In our tests on 74 crystals, 83 quadrupole couplings of various elements lay typically 10% from the measured ones, and within 25% four times in five, though small ones can be far off."}, "notes": ["The gradients are for atoms at rest. Vzz is the tensor's principal value of largest size. A coupling is the size of eQVzz/h, for the isotope's tabulated quadrupole moment Q (Stone, IAEA, INDC(NDS)-0833, 2021). A site's number counts its element's sites in the structure's order.", "Spin–orbit coupling is left out, which can move the gradients at and beside Tl. In our tests it moved some heavy elements' by next to nothing, and Bi's in Bi₂Se₃ by over half.", "We haven't compared a gradient at Tl with measurement, so the known error doesn't cover it.", "The remaining notes are on the crystal's structure and ground state.", "The gap in r²SCAN is typically 20 to 30% too narrow, by our tests."], "structure": {"cell": {"a": 6.254, "b": 10.216, "c": 8.075}, "sites": [["K", "4c", 0, 0.3094, 0.25], ["Tl", "4a", 0, 0, 0], ["Cr", "4c", 0, 0.6451, 0.25], ["O", "8f", 0, 0.2623, 0.5845], ["O", "8g", 0.2148, 0.5508, 0.25]], "relaxed_in": "r²SCAN", "starting_structure": "a calculated one from the Alexandria database"}, "values": {"sites": {"K": {"Vzz_1e21_V_per_m2": -1.6, "asymmetry": 0.77, "Vzz_axis": "along c (towards a neighbouring O)", "isotope": "39K", "quadrupole_coupling_size_MHz": 2.34, "highest_NQR_line_MHz": 1.28}, "Tl": {"Vzz_1e21_V_per_m2": -3.49, "asymmetry": 0.03}, "Cr": {"Vzz_1e21_V_per_m2": -0.66, "asymmetry": 0.53, "isotope": "53Cr", "quadrupole_coupling_size_MHz": 2.39, "highest_NQR_line_MHz": 1.25}, "O1": {"Vzz_1e21_V_per_m2": 3.06, "asymmetry": 0.2, "isotope": "17O", "quadrupole_coupling_size_MHz": 1.9, "highest_NQR_line_MHz": 0.564}, "O2": {"Vzz_1e21_V_per_m2": 3.24, "asymmetry": 0.04, "isotope": "17O", "quadrupole_coupling_size_MHz": 2.01, "highest_NQR_line_MHz": 0.601}}}, "ground_state": {"method": "r²SCAN", "program": "dft", "energy_above_hull_meV_per_atom": 31, "magnetic_order": "none"}, "run_times": {"this_property": ["r²SCAN single point with electric field gradients (14 atoms, 144 k-points): 18 s on 4 vCPUs (Intel Xeon)."]}}